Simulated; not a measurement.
{"formula": "Ba2IrPtZn6", "space_group": "Fm-3m", "property": "surface energy and work function", "of": {"face": "(1 0 0)", "termination": "half a plane of Ba2Zn2, with IrPtZn4 at 2.43 Å beneath it as cut"}, "method": {"name": "r²SCAN on a slab", "program": "dft", "known_error": "In our r²SCAN tests, work functions were 0.2 eV too low on average and up to 0.7 (37 faces of 16 crystals), and five elements' mean surface energies within 21% of measurement; compounds' are untested."}, "notes": ["The surface stress is rough: in our test on one face of a metal, it went from 0.8 to 1.9 N/m with the mesh and the thickness.", "The cut leaves half of one plane on each side, and a face that ends in a whole plane can have very different values.", "The cut breaks 25.2 Ba–Zn (3.45 Å) and 4.2 Pt–Zn (2.45 Å) bonds per nm², for the two new faces together.", "The slab is bare and stoichiometric. A learned potential (PET-OMat) chose its cut and starting positions, from which r²SCAN relaxed it, with its middle held. A reconstruction may have been missed, and no other thickness was tried.", "The values leave out spin–orbit coupling."], "structure": {"cell": {"a": 9.758}, "sites": [["Ba", "8c", 0.25, 0.25, 0.25], ["Ir", "4a", 0, 0, 0], ["Pt", "4b", 0.5, 0.5, 0.5], ["Zn", "24e", 0.2486, 0, 0]], "relaxed_in": "r²SCAN", "starting_structure": "a calculated one from the Alexandria database", "slab": {"atoms": 30, "thickness_A": 14.6, "surface_cell": {"a": 6.9, "b": 6.9, "gamma": 90.0}}}, "values": {"surface_energy_J_per_m2": 1.03, "work_function_eV": 2.68, "tensile_surface_stress_averaged_over_directions_N_per_m": 0.9, "outer_atoms_move_out_from_slab_middle_A": {"Zn": -0.06, "Ba": -0.5}}, "ground_state": {"method": "r²SCAN", "program": "dft", "energy_above_hull_meV_per_atom": 0, "magnetic_order": "none"}, "notes_on_the_results": {"notes": ["Another cut of this face gives 1.0 J/m², as the mean of its two sides."]}, "run_times": {"this_property": ["The learned potential PET-OMat, first guess at the structure, which DFT may not use (10 atoms): 7 s on 4 vCPUs (AMD EPYC).", "The learned potential PET-OMat, screening and relaxations of candidate slabs, 3 runs (at most 112 atoms): from 86 s (1 face) to 3.5 min (8 faces) on 16 vCPUs (Intel Xeon), summing to 6.7 min.", "r²SCAN relaxation in a fixed cell, 6 runs (cell with vacuum): from 41 s (30 atoms, 24 k-points, 4 steps) to 2.2 min (60 atoms, 24 k-points, 5 steps) on 16 vCPUs (Intel Xeon), summing to 6.2 min.", "r²SCAN single point, 7 runs: from 19 s (30 atoms, 48 k-points, cell with vacuum) to 2.0 min (60 atoms, 40 k-points, cell with vacuum) on 16 vCPUs, summing to 8.7 min.", "r²SCAN single point, 3 runs (10 atoms): from 75 s (768 k-points) to 2.5 min (912 k-points) on 4 vCPUs (Intel Xeon), summing to 5.2 min.", "Together these used 6.1 vCPU-hours.", "These runs were for 6 cuts of its faces together."]}}